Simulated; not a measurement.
{"formula": "MnO2", "space_group": "C2/m", "property": "effective masses", "method": {"name": "r²SCAN+U without spin–orbit coupling or phonons, as the bare bands' conductivity masses, averaged over each edge's carriers at 300 K", "program": "The DFT code and BoltzTraP2 26.3.1"}, "notes": ["A carrier's mass is the harmonic mean over directions.", "The distance to the next band is the least at one k-point, among the states within 0.1 eV of the edge.", "A density-of-states mass is that of one band with both spins which would hold as many carriers.", "The moments are held in their order, which a real crystal may have lost at 300 K. Another order, even of nearly the same energy, can halve or double a heavy mass.", "These masses can depend strongly on the U, and with the same U two codes differed by a quarter in one of our tests. Real carriers in such a crystal may hop as small polarons, which are left out.", "Coordinates of k are in the reciprocal axes of the conventional cell.", "The remaining notes are on the crystal's structure and ground state.", "In our tests on oxides, the gap in r²SCAN with a U missed measured ones by 0.5 eV on average, and was about as often too wide as too narrow.", "r²SCAN+U can choose the wrong magnetic order, or give one to a crystal that really has none."], "caution": "Some of these results are doubtful; see the notes after them.", "values": {"electron_mass_mₑ": 1.0, "electron_masses_by_direction_mₑ": {"at 39° from a": 0.79, "along b": 1.1, "at 39° from the normal to the ab plane": 1.3}, "electron_density_of_states_mass_mₑ": 0.62, "effective_density_of_conduction_states_at_300_K_per_cm3": 1.2e+19, "conduction_bottom_at": "zone-boundary point k = (0, 0, 0.5)", "distance_to_the_next_conduction_band_of_its_spin_eV": 0.83, "distance_to_the_conduction_bottom_of_the_other_spin_eV": 0.31, "hole_mass_mₑ": 3.1, "hole_masses_by_direction_mₑ": {"at 20° from the normal to the bc plane": 1.9, "along b": 3.7, "at 20° from c": 5.4}, "hole_density_of_states_mass_mₑ": 2.7, "effective_density_of_valence_states_at_300_K_per_cm3": 1.1e+20, "valence_top_at": "zone-boundary point k = (1, 0, −0.5)", "distance_to_the_next_valence_band_of_its_spin_eV": 0.55, "distance_to_the_valence_top_of_the_other_spin_eV": 0.32}, "structure": {"cell": {"a": 13.619, "b": 2.87, "c": 4.467, "beta": 92.57}, "sites": [["Mn", "2a", 0, 0, 0], ["Mn", "4i", 0.3412, 0, 0.4788], ["O", "4i", 0.0994, 0, 0.3104], ["O", "4i", 0.2281, 0, 0.7148], ["O", "4i", 0.4378, 0, 0.1873]], "relaxed_in": "r²SCAN+U (U = 1.7 eV on Mn)", "starting_structure": "a calculated one from the Materials Project"}, "ground_state": {"method": "r²SCAN+U", "program": "dft", "energy_above_hull_meV_per_atom": 0, "magnetic_order": "ferrimagnetic"}, "notes_on_the_results": {"notes": ["The gap of these bands, 1.16 eV, is well under HSE06's, 2.34, but HSE06 can overstate the gaps of such compounds, so either may be the nearer."], "on_the_method": {"known_error": "We have no test on magnets or on bands as narrow as its holes', whose masses depend strongly on the functional and the U, and whose real carriers often hop as small polarons."}}, "run_times": {"this_property": ["r²SCAN+U single point with band energies, 6 runs (9 atoms, 450 k-points, spin-polarised): from 8 s (bands at 1 k-point) to 21 s (bands at 320 k-points) on 16 vCPUs (AMD EPYC), summing to 67 s.", "BoltzTraP2, band interpolation and Boltzmann transport (9 atoms, 5 bands, 558 irreducible k-points): 17 s on 4 vCPUs (AMD EPYC).", "Together these used 19 vCPU-minutes."]}}